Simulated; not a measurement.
{"formula": "Na2Ti2Bi2O", "space_group": "I4/mmm", "property": "magnetic ground state among collinear orders", "method": {"name": "r²SCAN", "program": "dft", "known_error": "On metals with no moment on V to Ni or in an f shell in our tests, it told rightly whether a magnet has a net moment or is an antiferromagnet in 4 of 7, gave moments to 7 of 18 that have no magnetic order, and made weak magnets' moments several times too large. Its competing phases and elements may have used any of our builds. Put on one zero, their energies agreed within 0.13 meV per atom in nine of ten, but about one magnetic run in fifty ended in another state."}, "notes": ["The moments are spins alone, and a site's is that within a sphere whose radius is about 0.4 of its atom's shortest bond.", "The values with spin–orbit coupling rest on a further run, with no atom moved and the spins started along c. All the others leave it out.", "r²SCAN can give a metal moments that are too large, or that the real one lacks, and can choose the wrong order."], "caution": "Some of these results are doubtful; see the notes after them.", "values": {"magnetic_order": "antiferromagnetic", "kind_of_order_is_decided_in_this_method": true, "net_moment_μB_per_formula_unit": 0.0, "site_moments_μB": {"Ti": [0.58, -0.58], "Bi": [0.05, -0.05, 0.0]}, "with_spin_orbit": {"sizes_of_spin_moments_μB": {"Ti": 0.6}}, "without_it_on_the_same_k_points": {"sizes_of_spin_moments_μB": {"Ti": 0.57}}, "list_of_orders": [{"order": "the ground state's order (spins opposed in half of the Ti–Ti pairs at 2.97 Å, none of the other Ti–Ti pairs at 4.20 Å, all of the bridged Ti–Ti pairs at 4.20 Å and half of the Ti–Ti pairs at 8.47 Å)", "energy_meV_per_magnetic_atom": -15.2}, {"order": "spins opposed in half of the Ti–Ti pairs at 2.97 Å, all of the other Ti–Ti pairs at 4.20 Å, none of the bridged Ti–Ti pairs at 4.20 Å and half of the Ti–Ti pairs at 8.47 Å (0.5 μB on Ti)", "energy_meV_per_magnetic_atom": -1.1}, {"order": "parallel spins", "energy_meV_per_magnetic_atom": 0}]}, "structure": {"cell": {"a": 4.196, "c": 16.968}, "sites": [["Na", "4e", 0, 0, 0.1807], ["Ti", "4c", 0, 0.5, 0], ["Bi", "4e", 0, 0, 0.3769], ["O", "2a", 0, 0, 0]], "relaxed_in": "r²SCAN", "starting_structure": "a calculated one, made by putting other elements into a structure from the Materials Project or the Crystallography Open Database and relaxing it with the learned potential PET-OMat"}, "ground_state": {"method": "r²SCAN", "program": "dft", "energy_above_hull_meV_per_atom": 0}, "notes_on_the_results": {"notes": ["By their coarse meshes of k-points, the list's energies can be several meV off.", "Spins are opposed in half of the Ti–Ti pairs at 2.97 Å and in half at 4.20 Å. The pairs that O bridges at over 140° are Ti–O–Ti at 4.20 Å (180°), all opposed.", "This is the lowest state found from nine collinear starts. The list's distances and energies, per Ti, are from rougher runs with fewer k-points, on the structure relaxed from parallel spins. With the two compared states relaxed and with the full k-points, this state lies 24 meV per Ti below parallel spins. The list leaves out further states, from +1.5 up.", "In its magnetic order, a distortion shifts atoms by up to 0.03 Å, which is averaged out in the structure that is given."]}}